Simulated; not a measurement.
{"formula": "TaCrPt6", "space_group": "P4/mmm", "property": "orbital make-up of the electronic states", "method": {"name": "r²SCAN, with Löwdin's projections of the states", "program": "our DFT code", "known_error": "In our tests on 61 crystals, our DFT code and VASP agreed within 0.05 eV on a centre and 1 point on a share nine times in ten, but another choice of orbitals often changes a share by 10 to 60% of itself, and typically moves a centre by 0.1 eV, or by 0.3 for an early metal's d and 0.7 for a metal's p."}, "notes": ["Our DFT code projects the states on free atoms' orbitals, made orthogonal by Löwdin's method, and our own script averages over energy, so counts and shares are approximate.", "A shell's centre is the mean energy of the middle 80% of its filled states, over all its element's atoms, and its marks are the means around their 10% and 90% points. Its count includes its share of the bonds, so a formally empty shell has one too.", "Energies are from the Fermi level, and states are counted down to −12 eV, or −17 for Ta 5d and Cr 3d. A shell may have gaps between its marks, so its centre is a mean and needn't be a level. Weight in a distant band can pull a mark far out, and the centre too.", "Densities of states are of both spins, and are converged to about 5%, except beside narrow peaks and in dips. Those at the Fermi level are averaged over about 0.1 eV, so beside a steep edge they take in its tail.", "The rest of the states lies in shells that aren't named, such as most elements' outer s, or in no orbital, as between the atoms. Most metals' empty p shells aren't projected on, so their neighbours' counts and shares take in part of that weight.", "These states are calculated without spin–orbit coupling, which would split Pt 5d and Ta 5d.", "The remaining notes are on the crystal's structure and ground state.", "r²SCAN can give a metal moments that are too large, or that the real one lacks, and can choose the wrong order."], "values": {"filled_shells": {"Ta 5d": {"electrons_per_atom": 3.8, "centre_eV": -4.18, "lower_mark_eV": -6.9, "upper_mark_eV": -1.1}, "Cr 3d": {"electrons_per_atom": 4.9, "centre_eV": -1.72, "lower_mark_eV": -4.9, "upper_mark_eV": -0.3}, "Pt 5d": {"electrons_per_atom": 8.9, "centre_eV": -3.81, "lower_mark_eV": -6.3, "upper_mark_eV": -1.2}}, "states_at_the_fermi_level_per_eV_per_atom": 0.62, "mean_states_per_eV_per_atom_in_ranges_from_the_fermi_level": {"−1.5 to 0 eV": 0.87, "−0.3 to 0 eV": 0.87, "0 to 0.3 eV": 0.46, "0 to 1.5 eV": 0.51}, "shares_at_the_fermi_level_percent": {"Pt 5d": 66, "Cr 3d": 22, "Ta 5d": 5, "the rest": 7}, "states_at_the_fermi_level_per_eV_per_atom_of_its_element": {"Ta 5d": 0.24, "Cr 3d": 1.09, "Pt 5d": 0.54}}, "structure": {"cell": {"a": 3.947, "c": 7.859}, "sites": [["Ta", "1a", 0, 0, 0], ["Cr", "1b", 0, 0, 0.5], ["Pt", "1c", 0.5, 0.5, 0], ["Pt", "1d", 0.5, 0.5, 0.5], ["Pt", "4i", 0, 0.5, 0.2459]], "relaxed_in": "r²SCAN", "starting_structure": "a calculated one from the Alexandria database"}, "ground_state": {"method": "r²SCAN", "program": "our DFT code", "energy_above_hull_meV_per_atom": 0, "magnetic_order": "ferromagnetic"}, "notes_on_the_results": {"notes": ["Within 1.5 eV of the Fermi level the density of states, per eV and atom and averaged over about 0.1 eV, is highest (1.18) at −0.35 eV. Within 1.5 eV of the Fermi level it is lowest (0.18) at +0.50 eV."]}, "run_times": {"this_property": ["Our DFT code, r²SCAN single point with density of states, 2 runs (8 atoms, 2,601-point k-mesh for the density of states, spin-polarised): 27 s (405 k-points) and 58 s (1,372 k-points) on 16 vCPUs (AMD EPYC)."]}}